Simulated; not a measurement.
{"formula": "HfTa(AsO4)3", "space_group": "R3c", "property": "spin–orbit splittings at the band edges", "method": {"name": "r²SCAN with spin–orbit coupling", "program": "dft", "known_error": "In our tests on 11 semiconductors with no atom heavier than tellurium, r²SCAN's split-off energies were typically 5% under the measured ones (in Carrier and Wei, arXiv:cond-mat/0403409), while its gaps are usually too narrow, and its spin splittings have had only one test against measurement (Sakano et al., arXiv:1205.3005)."}, "notes": ["The bands, and so the gap, were made self-consistent with spin–orbit coupling, with no atom moved.", "Coordinates of k are in the reciprocal axes of the conventional cell.", "The remaining notes are on the crystal's structure and ground state.", "In a wide-gap oxide of Ti, V, Nb, Ta, Mo or W, the gap in r²SCAN is typically 0 to 15% below the measured edge of absorption, by our tests."], "values": {"r²SCAN_gap_without_the_coupling_eV": 4.56, "r²SCAN_gap_with_the_coupling_eV": 4.48, "valence_top_at": "Γ", "conduction_bottom_at": "near k = (0, 0.46, 0.92)", "valence_spin_splitting_meV": 0, "valence_spin_splitting_coefficient_α_eV_Å": "under 0.05", "conduction_spin_splitting_meV": 8, "conduction_spin_splitting_coefficient_α_eV_Å": 0.11}, "structure": {"cell": {"a": 9.027, "c": 23.809}, "sites": [["Hf", "6a", 0, 0, 0.0026], ["Ta", "6a", 0, 0, 0.2151], ["As", "18b", 0.0588, 0.3837, 0.2764], ["O", "18b", 0.0431, 0.2002, 0.5542], ["O", "18b", 0.0507, 0.196, 0.2624], ["O", "18b", 0.152, 0.469, 0.6232], ["O", "18b", 0.1899, 0.4666, 0.3326]], "relaxed_in": "r²SCAN", "starting_structure": "a guess, made by putting other elements into another crystal's structure, and relaxing or resizing it with learned potentials"}, "ground_state": {"method": "r²SCAN", "program": "dft", "energy_above_hull_meV_per_atom": 0, "magnetic_order": "none"}, "notes_on_the_results": {"notes": ["Without the coupling, neither edge is a threefold level that lies clear of the other bands, so no split-off energy is given.", "Spins at the valence edge: the band's two branches lie within 1 meV of each other. Near Γ they have no splitting that is linear in k, or one with a coefficient under 0.05 eV Å.", "Spins at the conduction edge: the band's two branches lie 8.2 meV apart. The edge lies 0.040 Å⁻¹ from the zone-boundary point k = (0, 0.5, 1), where time reversal makes them meet, and 1.4 meV lower than the band there. Near that point they part by 2αk, with a linear coefficient α of 0.11 eV Å roughly along [1 2 0] and next to nothing across it. The spins keep mostly to one axis, along [1 0 0]. Their component along it makes up 95% of their squared length, with each direction of k weighted by its splitting squared. The points that are equivalent to it, or nearly, have other axes, and over them all the share is 49%. Rashba's pattern makes up 31% of the spins' squared length, with the same weights."]}, "run_times": {"this_property": ["r²SCAN+SOC single point with band energies (34 atoms, 16 k-points, with a search for the band edges over many further k-points): 2.0 min on 16 vCPUs (AMD EPYC)."]}}